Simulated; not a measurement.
{"formula": "Sc2(CN2)3", "space_group": "R-3c", "property": "point defect", "of": {"defect": "N vacancy"}, "method": {"name": "HSE06 supercell at one k-point, with the atoms held where r²SCAN left them after a search in PBEsol, and corrected for its size", "program": "VASP 6.6.1, with our DFT code for the band gap and the permittivities, and pydefect 0.10.1 for the correction", "known_error": "Seven anion vacancies' levels were 0.5 eV from measured ones on average."}, "notes": ["Charges from +3 to −3 were calculated, in a supercell of 66 atoms whose images lie 10.2 Å apart. There, at one mean-value k-point, away from Γ, VASP relaxed 13 defect structures with PBEsol, and then, with r²SCAN, the best at each charge that the defect held. A relaxation stops, often at its first step in the second functional, once it is predicted to gain under 4 meV more in the first or 8 meV in the second, and that gain is counted. One that runs out of steps may have up to 50 meV left. The size correction (after Kumagai and Oba) uses a static permittivity of 7.6 to 18.4 by axis.", "The remaining notes are on the crystal's structure and ground state.", "The gap in r²SCAN is typically 20 to 30% too narrow, by our tests."], "caution": "Some of these results are doubtful; see the notes after them.", "structure": {"cell": {"a": 5.958, "c": 28.96}, "sites": [["Sc", "12c", 0, 0, 0.1649], ["C", "18e", 0.3026, 0, 0.25], ["N", "36f", 0.0011, 0.4021, 0.957]], "relaxed_in": "r²SCAN", "starting_structure": "a calculated one from the Materials Project"}, "values": {"host_band_gap_eV": 4.67, "stable_charges": null, "transition_levels": [{"charges": "+1/0", "above_valence_band_eV": 3.78, "below_conduction_band_eV": 0.89}, {"charges": "0/-2", "above_valence_band_eV": 4.09, "below_conduction_band_eV": 0.58}, {"charges": "-2/-3", "above_valence_band_eV": null, "below_conduction_band_eV": null}]}, "ground_state": {"method": "r²SCAN", "program": "our DFT code", "energy_above_hull_meV_per_atom": 0, "magnetic_order": "none"}, "notes_on_the_results": {"notes": ["VASP then ran HSE06 on five of the defect's structures and on the perfect cell, with the atoms held. Those are the states that were stable in r²SCAN or might become so, and the hybrid hasn't tested any other charge. The valence-band top is the perfect cell's highest level, moved by r²SCAN's step from its k-point to the true top, and the gap of 4.7 eV is HSE06's by our DFT code.", "The study in r²SCAN has these doubts. At a charge of −3, but for the move of the conduction-band bottom to HSE06's, electrons are bound hardly more deeply than in the perfect crystal, if at all, and may lie on the host. So that charge isn't counted. Whether a charge more negative than −1 is stable isn't known, since that turns on an energy that this method can't give. The hybrid ran only on its structures, so a level beside a charge of −3 isn't settled here either.", "As the Fermi level rises through the gap, the defect's charge seems to go from +1 to 0, then −2, then −3. (+1/0) lies 3.78 eV above the valence-band top and 0.89 eV below the conduction-band bottom. (0/−2) lies 4.09 eV above the valence-band top and 0.58 eV below the conduction-band bottom. It takes more than one electron at once, but there the charge −1 lies 0.07 eV higher, so near that a negative U isn't shown. (−2/−3) isn't settled, and came out 4.12 eV above the valence-band top and 0.55 eV below the conduction-band bottom.", "Counting from the valence-band top, the study from r²SCAN's energies, in the same gap, has (+1/0) at 3.52 eV; (0/−1) at 3.89 eV; (−1/−3) at 4.02 eV. Not all of that study's levels are settled.", "At a charge of +1, its nearest C (at first 1.22 Å away) moves about 0.4 Å inwards. At a charge of 0, with one unpaired electron and 52% of the atoms' spin on two Sc, its nearest C (at first 1.22 Å away) moves about 0.35 Å inwards. At a charge of −2, with one unpaired electron and 66% of the atoms' spin on one C, one N and two Sc, its nearest C (at first 1.22 Å away) moves about 0.15 Å inwards. At a charge of −3, its nearest C (at first 1.22 Å away) moves about 0.2 Å inwards.", "At a charge of −1, HSE06 leaves a force of 0.8 eV/Å, net of any in the perfect cell, on an atom of a localised state that misses being stable by 0.07 eV, so that state might gain up to some tenths of an eV by relaxing.", "HSE06 often makes so wide a gap too narrow, by a few tenths of an eV or, in the widest, by over 2 eV, so levels may lie further from one edge or both than is given, and one just inside the true gap may be missed."]}, "run_times": {"this_property": ["Our DFT code, r²SCAN single point (22 atoms, 32 k-points): 6 s on 4 vCPUs (AMD EPYC 9R45).", "Our DFT code, HSE06 single point with band energies (22 atoms, 25 k-points, bands at 6 k-points): 93 s on 16 vCPUs (AMD EPYC).", "Our DFT code, r²SCAN single point with band energies (22 atoms, 64 k-points, bands at 4 k-points): 9 s on 4 vCPUs (AMD EPYC).", "Our DFT code, r²SCAN DFPT Γ-point phonons, permittivity and Born charges with their ground state (22 atoms, 32 k-points, further k-points of its own for the field's response): 82 s on 4 vCPUs (Intel Xeon 6975P-C).", "pydefect, finite-size charge corrections, 18 runs: 2 s each on 4 vCPUs (AMD EPYC), summing to 36 s.", "Its runs, timed or not, include those on the perfect crystal, and the semilocal search for the defect's structures."]}}